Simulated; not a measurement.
{"material": "A free film of monoclinic (P2₁/c) ZrO2 with (011) faces, 8 layers of cations thick, in a 2×1 cell, at its crystal's own lattice, bare", "series": ["A free film of monoclinic (P2₁/c) ZrO2 with (011) faces, 8 layers of cations thick, at its crystal's own lattice, bare. What changes is the cell, in which a larger one allows more reconstructions.", "A free film of a compound in the phase monoclinic (P2₁/c) with (011) faces, 8 layers of cations thick, in a 2×1 cell, at its crystal's own lattice, bare. What changes is the compound."], "method": "Plane-wave PAW DFT in VASP 6.6.1, with static nuclei and a 600 eV cutoff, on a neutral periodic film of Zr32O64 with 14 Å of vacuum and a dipole correction. It was cut from the crystal's r²SCAN+rVV10 structure (indexed on a cell of 5.130, 5.234 and 5.291 Å at 90.0°, 99.1° and 90.0°), with a face of 10.259 × 7.442 Å at 83.5°. Energies are on a 1×2 k-mesh that is shifted off Γ. Levels are on a 1×2 one with Γ, which can miss a band's edge, and so are HSE06's energies, as differences from r²SCAN+rVV10's. One-shot HSE06 is HSE06's energy and levels on r²SCAN+rVV10's orbitals, without self-consistency. There is no vibrational energy, substrate or electrode. The learned potential PET-MAD, with an electrostatic term of ours, relaxed 982 arrangements of a face on 2 cuts of the crystal, with the inside held, and then 31 whole films. With its steps, r²SCAN+rVV10 relaxed 1 structure. No larger cell was searched, and no other phase unless the film fell into it. Every atom was free, with no symmetry. The other functionals' values are single points on that structure and on its crystal's. By our own marks, a film keeps its phase if at most a twentieth of its middle layers' bonds break, as few are new, and as vectors they lie within 0.42 Å of the crystal's on average. A bond that moves by over 1.2 Å counts as broken.", "known_errors": ["r²SCAN+rVV10's bare surface energies, as means over Wulff shapes, against 17 measured on oxides, nearly all by calorimetry on powders: 28% off on average (our mark is 25%), and 7 are too large in size; the changes between them are 79% off (mark 50%), and 37 of 49 go the right way. This missed our marks. The measurements disagree too: monoclinic ZrO2 has 3.45 J/m² by its heat of solution (Radha et al., 2009), and 1.93 by that of adsorbing water (Drazin and Castro, 2015).", "r²SCAN+rVV10's shifts of the outer atoms, against 18 from diffraction on TiO2, Al2O3, MgO and ZnO: 64% off on average (our mark is 40%), and 12 are too large in size; 16 of 18 have the right sign. This missed our marks.", "The crystals' ionisation energies in HSE06, one-shot or self-consistent, against 9 from photoemission on oxides and GaN: 7% off on average (our mark is 10%), and 3 are too large in size; the changes between them are 71% off (mark 50%), and 24 of 27 go the right way. This missed our marks.", "A search with twice the effort, from another seed, found a lower form, by over 0.02 J/m², in 0 of 40 bare films that keep their phase. The largest gain was 0.00 J/m², or 0% of their mean surface energy.", "The records give the forms so found, but a film with no such start may have missed as much.", "In PBEsol, Quantum ESPRESSO's energies for each area differ from VASP's by 1.1% on average, in 82 of our bare films.", "On average over the 319 of our bare ZrO2 films that had both, one-shot HSE06 differs from self-consistent HSE06 by 0.2% in the energy for each area, +0.05 eV (+0.6%) in the ionisation energy and +0.12 eV (+2.4%) in the gap."], "thickness_at_the_crystal's_density_nm": 1.48, "r²SCAN+rVV10_phase": "Of the 156 bonds that its middle has as cut, it has broken 0, and it has made 0 new. As vectors they lie 0.07 Å from the crystal's. The coordination there is 6.8. So it keeps its phase.", "energies": {"about": "The film's energy over that of its crystal, for the area of its two faces, so it's their mean.", "surface_energy_J_per_m2": {"r²SCAN+rVV10": 1.801, "r²SCAN": 1.589, "PBEsol": 1.49, "LDA": 1.69, "one-shot HSE06": 1.487, "spread_as_percent_of_the_main_value": 17}, "the_compound's_usual_phase": "monoclinic (P2₁/c)", "the_film's_energy_over_that_phase's_crystal_meV_per_cation": {"r²SCAN+rVV10": 533.0, "r²SCAN": 470.2, "PBEsol": 441.0, "LDA": 500.0, "one-shot HSE06": 440.0}}, "r²SCAN+rVV10_stress": {"about": "The film's stress beyond its crystal's, as the mean of its two faces. It's positive where a face would shrink, and x is along the cell's first axis.", "surface_stress_N_per_m": {"xx": -1.31, "yy": 2.1, "xy": 0.28}}, "levels_eV": {"the_top's_vacuum_over_the_bottom's": {"r²SCAN+rVV10": 0.0, "r²SCAN": 0.0, "PBEsol": 0.0, "LDA": 0.0}, "about_the_edges": "Against the vacuum beside each face. The film's own edges are its last filled and first empty levels, wherever in the film they lie. The crystal's edges are those of the bulk, placed by the mean potential at the middle layers' cations, so they leave out surface states and confinement.", "the_film's_own_edges": {"r²SCAN+rVV10": {"top": {"ionisation_energy": 6.31, "electron_affinity": 2.11}, "bottom": {"ionisation_energy": 6.31, "electron_affinity": 2.11}, "gap": 4.2}, "one-shot HSE06": {"top": {"ionisation_energy": 7.06, "electron_affinity": 1.68}, "bottom": {"ionisation_energy": 7.06, "electron_affinity": 1.68}, "gap": 5.38}}, "the_crystal's_edges": {"r²SCAN+rVV10": {"top": {"ionisation_energy": 6.29, "electron_affinity": 2.15}, "bottom": {"ionisation_energy": 6.29, "electron_affinity": 2.15}, "gap": 4.15}, "one-shot HSE06": {"top": {"ionisation_energy": 7.02, "electron_affinity": 1.71}, "bottom": {"ionisation_energy": 7.02, "electron_affinity": 1.71}, "gap": 5.31}}}, "r²SCAN+rVV10_structure": {"about": "Coordinations are Hoppe's effective ones, with their weighted bond lengths. An anion's charge is Bader's, with its hydrogens'. A face's anions are those down to 1.2 Å under its outer layer of cations.", "space_group_within_0.05_A": "P-1", "its_cut_leaves_two_like_faces": true, "the_crystal": {"coordination": 6.7, "bond_A": 2.143, "bader_charge_e": 2.67, "anions": ["8 O on 3 cations at 2.10 Å, -1.31 e", "8 O on 4 cations at 2.21 Å, -1.36 e"]}, "layers_of_cations_from_the_top": {"coordination": [5.2, 6.4, 6.8, 6.8, 6.8, 6.8, 6.4, 5.2], "bond_A": [2.078, 2.138, 2.141, 2.145, 2.145, 2.141, 2.138, 2.078], "bader_charge_e": [2.6, 2.66, 2.67, 2.67, 2.67, 2.67, 2.66, 2.6]}, "spacings_between_them_A": [1.286, 2.272, 1.496, 2.183, 1.496, 2.272, 1.286], "their_changes_from_the_crystal's_percent": [-17.1, 5.9, -3.6, 1.8, -3.6, 5.9, -17.1], "each_face's_anions_and_any_foreign_ones_inside": {"top": ["2 O on 2 cations at 1.98 Å, -1.21 e", "8 O on 3 cations at 2.14 Å, -1.33 e"], "bottom": ["2 O on 2 cations at 1.98 Å, -1.21 e", "8 O on 3 cations at 2.14 Å, -1.33 e"]}, "cell_A": [[10.259, 0.0, 0.0], [0.84, 7.395, 0.0], [0.0, 0.0, 27.4]], "fractional_positions": {"O": "0.1314 0.4953 0.7448; 0.6314 0.4953 0.7448; 0.9171 0.1311 0.7409; 0.4171 0.1311 0.7409; 0.8784 0.6531 0.7347; 0.3784 0.6531 0.7347; 0.6249 0.8597 0.7091; 0.1249 0.8597 0.7091; 0.2066 0.1704 0.6972; 0.7066 0.1704 0.6972; 0.9606 0.3711 0.6693; 0.4606 0.3711 0.6693; 0.4065 0.8867 0.6636; 0.9065 0.8867 0.6636; 0.7246 0.5148 0.6582; 0.2246 0.5148 0.6582; 0.1615 0.9970 0.6111; 0.6615 0.9970 0.6111; 0.9783 0.6284 0.6051; 0.4783 0.6284 0.6051; 0.9271 0.1456 0.5999; 0.4271 0.1456 0.5999; 0.1760 0.3452 0.5691; 0.6760 0.3452 0.5691; 0.7525 0.6652 0.5648; 0.2525 0.6652 0.5648; 0.9997 0.8676 0.5345; 0.4997 0.8676 0.5345; 0.9491 0.3845 0.5299; 0.4491 0.3845 0.5299; 0.7643 0.0108 0.5239; 0.2643 0.0107 0.5239; 0.2041 0.4995 0.4760; 0.7041 0.4995 0.4760; 0.0192 0.1256 0.4701; 0.5192 0.1256 0.4701; 0.9687 0.6426 0.4655; 0.4687 0.6426 0.4655; 0.7159 0.8450 0.4352; 0.2159 0.8450 0.4352; 0.2923 0.1650 0.4308; 0.7923 0.1650 0.4308; 0.5413 0.3646 0.4001; 0.0413 0.3646 0.4001; 0.4900 0.8816 0.3949; 0.9900 0.8816 0.3949; 0.8069 0.5131 0.3888; 0.3069 0.5131 0.3888; 0.7436 0.9951 0.3417; 0.2436 0.9951 0.3417; 0.0619 0.6234 0.3364; 0.5619 0.6234 0.3364; 0.0077 0.1389 0.3307; 0.5077 0.1389 0.3307; 0.7617 0.3396 0.3028; 0.2617 0.3396 0.3028; 0.3434 0.6503 0.2909; 0.8434 0.6503 0.2909; 0.0898 0.8569 0.2653; 0.5898 0.8569 0.2653; 0.0511 0.3789 0.2591; 0.5511 0.3789 0.2591; 0.8369 0.0146 0.2552; 0.3369 0.0145 0.2552", "Zr": "0.3070 0.9234 0.7255; 0.8070 0.9234 0.7255; 0.8030 0.3907 0.7231; 0.3030 0.3907 0.7231; 0.0457 0.6245 0.6859; 0.5457 0.6245 0.6859; 0.0410 0.0984 0.6689; 0.5410 0.0984 0.6689; 0.8441 0.4237 0.6006; 0.3441 0.4237 0.6006; 0.8443 0.8791 0.5883; 0.3443 0.8791 0.5883; 0.0829 0.1308 0.5451; 0.5829 0.1308 0.5451; 0.0841 0.5896 0.5346; 0.5841 0.5896 0.5346; 0.8842 0.9206 0.4654; 0.3842 0.9206 0.4654; 0.8855 0.3794 0.4549; 0.3855 0.3794 0.4549; 0.1241 0.6311 0.4117; 0.6241 0.6311 0.4117; 0.1242 0.0864 0.3994; 0.6242 0.0864 0.3994; 0.9273 0.4117 0.3311; 0.4273 0.4117 0.3311; 0.9226 0.8855 0.3141; 0.4226 0.8855 0.3141; 0.1653 0.1193 0.2769; 0.6653 0.1193 0.2769; 0.1613 0.5867 0.2744; 0.6613 0.5867 0.2744"}}, "run_times": ["a crystal's r²SCAN+rVV10 relaxation in VASP, with steps from PET-MAD (12 atoms): 274 s on 16 vCPUs (AMD EPYC).", "a search of the faces with the learned potential PET-MAD, 5 runs (48 to 96 atoms): 86 to 1,063 s each on 16 vCPUs (AMD EPYC, Intel Xeon).", "a film's r²SCAN+rVV10 relaxation in VASP, with steps from PET-MAD (48 atoms): 653 s on 16 vCPUs (AMD EPYC).", "a film's r²SCAN+rVV10 relaxation in VASP, with steps from PET-MAD (96 atoms): 1,364 s on 32 vCPUs (AMD EPYC).", "relaxations with the learned potential PET-MAD, 3 runs (48 to 96 atoms): 33 to 54 s each on 8 vCPUs (AMD EPYC, Intel Xeon).", "a film's single points in VASP, in r²SCAN+rVV10, r²SCAN, PBEsol and the LDA, with Bader's charges by critic2 (96 atoms): 2,478 s on 32 vCPUs (AMD EPYC).", "a film's one-shot HSE06 single point in VASP, after one in r²SCAN+rVV10 (96 atoms): 1,353 s on 32 vCPUs (AMD EPYC).", "a crystal's single points in VASP, in r²SCAN+rVV10, r²SCAN, PBEsol and the LDA, with Bader's charges by critic2, 2 runs (12 to 24 atoms): 179 to 376 s each on 16 vCPUs (AMD EPYC).", "a crystal's one-shot HSE06 single point in VASP, after one in r²SCAN+rVV10 (24 atoms): 217 s on 16 vCPUs (AMD EPYC).", "a crystal's one-shot HSE06 single point in VASP, after one in r²SCAN+rVV10 (12 atoms): 197 s on 8 vCPUs (AMD EPYC)."]}